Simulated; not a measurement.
{"formula": "NbO2", "space_group": "I4_1/a", "property": "a calculation that gave no result", "of": "the electronic permittivity and Born charges in a chosen functional, on the same structure", "method": {"name": "the electrons' response, starting from the crystal as relaxed in r²SCAN", "program": "our DFT code", "settings": {"functional": "hse06"}, "in_general": "Perturbation theory in the chosen functional, with no U, gives the electrons' response to a uniform field, with local fields and exchange and correlation. The structure and magnetic order stay the ground state's, so a difference between functionals is the electrons' alone. Against about 20 crystals' measurements, the mean permittivity in PBEsol was typically 10% high, in r²SCAN 4% high and in HSE06 2% off, more at narrow gaps. Our DFT code, or in a repeat VASP, gives the permittivity and the Born charges, and our own scripts impose the crystal's symmetry and the charges' sum rule, and take square roots for the indices."}, "notes": ["Its times may leave out other runs that it had begun."], "structure": {"origin_choice": 2, "cell": {"a": 13.728, "c": 5.99}, "sites": [["Nb", "16f", 0.114, 0.1244, 0.4737], ["Nb", "16f", 0.1251, 0.3845, 0.2205], ["O", "16f", 0.0127, 0.3743, -0.0101], ["O", "16f", 0.0258, 0.3757, 0.5032], ["O", "16f", 0.125, 0.0238, 0.7486], ["O", "16f", 0.125, 0.0129, 0.2573]], "relaxed_in": "r²SCAN", "starting_structure": "a measured one from the Crystallography Open Database"}, "notes_on_the_results": {"notes": ["It was stopped before it finished."]}, "run_times": {"this_calculation": ["Our DFT code, HSE06 single point (48 atoms, 24 k-points): 6.6 min on 16 vCPUs (Intel Xeon).", "Our DFT code, HSE06 DFPT permittivity and Born charges with their ground state, unfinished (48 atoms, 24 k-points): 10 h on 32 vCPUs (Intel Xeon).", "Together these used 322 vCPU-hours."]}}